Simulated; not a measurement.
{"formula": "Y4Fe4Ga", "space_group": "C2/m", "property": "altermagnetism and spin splitting", "method": {"name": "r²SCAN", "program": "dft", "known_error": "Its classing of a given order agreed with a second analysis for all 137 antiferromagnets in our tests, so it is as sure as the calculated order and structure."}, "notes": ["In the calculated order, spins are parallel out to 2.38 Å, and opposed in all of the Fe2–Fe2 pairs at 2.70 Å and in none of the Fe1–Fe2 pairs at 3.90 Å. An element's sites are numbered as they come in the structure. The real crystal's pattern can be another.", "The remaining notes are on the crystal's structure and ground state.", "r²SCAN puts the magnetic metals Cr, Fe and Co too low in energy beside many of their compounds, so one that has been made can seem unstable, most of all where that element is among its competing phases.", "r²SCAN can give a metal moments that are too large, or that the real one lacks, and can choose the wrong order."], "caution": "The crystal's structure or ground state is in some doubt; see the notes after the results.", "structure": {"cell": {"a": 10.58, "b": 4.304, "c": 8.607, "beta": 107.63}, "sites": [["Y", "4i", 0.1059, 0, 0.3805], ["Y", "4i", 0.2316, 0, 0.8362], ["Fe", "4i", 0.4059, 0, 0.3845], ["Fe", "4i", 0.4677, 0, 0.1401], ["Ga", "2a", 0, 0, 0]], "relaxed_in": "r²SCAN", "starting_structure": "a guess, made by putting other elements into another crystal's structure, and relaxing or resizing it with learned potentials"}, "values": {"is_altermagnet": false, "largest_spin_moment_within_a_sphere_μB": 2.55}, "ground_state": {"method": "r²SCAN", "program": "dft", "energy_above_hull_meV_per_atom": 165, "magnetic_order": "antiferromagnetic"}, "notes_on_the_results": {"notes": ["It isn't an altermagnet, since a translation takes one spin's atoms to the other's, which makes the two spins' bands the same at every k-point. None of the orders that were searched is one.", "The remaining notes are on the crystal's structure and ground state.", "In its magnetic order, a distortion shifts atoms by up to 0.01 Å, which is averaged out in the structure that is given."]}}